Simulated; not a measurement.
{"formula": "Ti6CrRu5", "space_group": "Immm", "property": "Mössbauer parameters", "of": {"nucleus": "99Ru"}, "method": {"name": "r²SCAN", "program": "dft", "known_error": "In our tests its isomer shifts missed 11 measured ones by 0.06 mm/s on average, of a range of 1.9."}, "notes": ["The parameters are for atoms at rest. Velocities are for the γ ray of 89.4 keV. The coupling is eQVzz, for the excited level's tabulated quadrupole moment Q of +231 mb (Stone, IAEA, INDC(NDS)-0833, 2021). A site's number counts its element's sites in the structure's order.", "The hyperfine field rests on the calculated magnetic order, leaves out its orbital and dipolar parts, which can be as large, and isn't given as a value. In our tests on two oxides, with parallel spins, it was 0.9 and 2.9 times the measured one.", "The isomer shift is against Ru metal, from the density at the nucleus by a straight line that is fitted to the measured shifts of 11 sites. Four of those are complex ions, which we calculated in salts of our own choice. We haven't compared this nucleus's calculated couplings with measured ones.", "The gradients are those of the magnetic state, whose order, uneven filling of the orbitals or slight distortion can give a site a gradient or an asymmetry that the structure's symmetry forbids.", "The remaining notes are on the crystal's structure and ground state.", "r²SCAN puts the magnetic metals Cr, Fe and Co too low in energy beside many of their compounds, so one that has been made can seem unstable, most of all where that element is among its competing phases.", "r²SCAN can give a metal moments that are too large, or that the real one lacks, and can choose the wrong order."], "caution": "Some of these results are doubtful; see the notes after them.", "values": {"sites": {"Ru1": {"isomer_shift_mm_per_s": 0.07, "quadrupole_coupling_mm_per_s": -0.22, "Vzz_1e21_V_per_m2": -2.78, "asymmetry": 0.01, "Vzz_axis": "along b", "contact_hyperfine_field_T": null}, "Ru2": {"isomer_shift_mm_per_s": 0.08, "quadrupole_coupling_mm_per_s": 0.08, "Vzz_1e21_V_per_m2": 1.03, "asymmetry": 0.24, "Vzz_axis": "along b", "contact_hyperfine_field_T": null}, "Ru3": {"isomer_shift_mm_per_s": 0.03, "quadrupole_coupling_mm_per_s": 0.01, "contact_hyperfine_field_T": null}}, "mean_isomer_shift_mm_per_s": 0.06}, "structure": {"cell": {"a": 4.341, "b": 6.125, "c": 13.004}, "sites": [["Ti", "4g", 0, 0.2501, 0], ["Ti", "8l", 0, 0.2498, 0.333], ["Cr", "2b", 0, 0.5, 0.5], ["Ru", "2c", 0.5, 0.5, 0], ["Ru", "4i", 0, 0, 0.1652], ["Ru", "4j", 0.5, 0, 0.333]], "relaxed_in": "r²SCAN", "starting_structure": "a calculated one from the Alexandria database"}, "ground_state": {"method": "r²SCAN", "program": "dft", "energy_above_hull_meV_per_atom": 22, "magnetic_order": "ferromagnetic"}, "notes_on_the_results": {"notes": ["At Ru1, a coarser mesh of k-points changes the quadrupole coupling by 0.01 mm/s.", "At Ru1 the calculation gives a contact hyperfine field of −6.0 T, counted as positive along the crystal's net spin moment.", "At Ru2, a coarser mesh of k-points changes the quadrupole coupling by 0.01 mm/s.", "At Ru2 the calculation gives a contact hyperfine field of −7.1 T, counted as positive along the crystal's net spin moment.", "At Ru3, a coarser mesh of k-points changes the quadrupole coupling by 0.01 mm/s.", "So its gradient, in 10²¹ V/m², isn't given as a value: Vzz = +0.147 along c and η = 0.83.", "At Ru3 the calculation gives a contact hyperfine field of +1.4 T, counted as positive along the crystal's net spin moment.", "By Löwdin's projections, Ru1's d orbitals hold 7.42 electrons, and dxy + dx²−y² − (dxz + dyz)/2 − dz² is +0.01, with z along the axis of Vzz; Ru2's d orbitals hold 7.42 electrons, and dxy + dx²−y² − (dxz + dyz)/2 − dz² is 0.00, with z along the axis of Vzz; Ru3's d orbitals hold 7.44 electrons, and dxy + dx²−y² − (dxz + dyz)/2 − dz² is 0.00, with z along the axis of Vzz. These counts move charge from anions to cations, so they compare only between sites with like neighbours, and to about 0.03 electron. A positive imbalance makes Vzz more positive, but uneven p orbitals, which aren't counted, often outweigh it."]}, "run_times": {"this_property": ["r²SCAN single point with electric field gradients, 2 runs (12 atoms, spin-polarised): 40 s (540 k-points) and 59 s (1,125 k-points) on 16 vCPUs (AMD EPYC).", "r²SCAN single point (12 atoms, 512 k-points, spin-polarised): 57 s on 16 vCPUs (AMD EPYC).", "Together these used 42 vCPU-minutes."]}}